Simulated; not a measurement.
{"series": "2 F, at the vacancy that O208 leaves in a stack of SiO₂ on Si(001) (model 3), and in stacks of the same bonding, by the channel's share of Ge", "what_changes": "the channel's share of Ge", "about": "These values are gathered from the members' own records, and the series may have further members that aren't given here. A pair of members is compared in the methods that have both. The methods disagree on it if two put it in opposite orders, each by more than any stated margin, and it's otherwise too close to tell if one is within that margin. Signs are counted likewise. A percentage is null where the mean size is within the margin. Agreement between methods doesn't show that they're right.", "quantities": [{"quantity": "the binding energy against the free atoms or radicals, in eV, with the Fermi level at mid-gap in the material that each member names", "methods_and_checks": [{"for": ["0%: a vacancy of O, with Si"], "about": "Plane-wave PAW DFT, with waves that fade out about a cutoff of 510 eV and end at 561, the one k-point (¼, ¼, ¼) and 0.01 eV of Gaussian smearing. The meta-GGA r²SCAN and the screened hybrid HSE06 each relaxed all the atoms, at a fixed lattice. The learned potential PET-MAD proposed the forms. Each defect is in its lowest held charge, and a group such as OH is whole unless a note says otherwise. A layer's band edges are calculated apart, in the same functional on a k-mesh, and lined up by the potential at its inner atoms. They are the bulk material's, and lack a thin layer's confinement, though a monolayer's are those of the lone sheet. A crystal's have r²SCAN's shift from spin–orbit coupling, which nothing else has, and a glass's lie in the tails of its bands. Against 10 measured activation energies of H₂'s reaction with dangling bonds and of the H's loss, with zero-point terms, HSE06 was 0.35 eV off on average (16% of their size). That missed our marks, but beat predicting no change between like cases. The others' mean misses were: HISS 0.36 eV (17%), r²SCAN 0.39 eV (18%). At the Si and Ge of a channel, its barriers counted from H₂ in the gas were on average 0.33 eV too low (21%), and its energies to free an H atom 0.48 eV too high (18%). Some of the measured barriers count from H₂ dissolved in the oxide, which could move that first error by 0.1 eV (6%) either way. Those are all in Si, SiGe, SiC or SiO₂, and no other material's, passivant's or step's energy was checked. r²SCAN's anharmonic X–H stretches were on average 2.6% from 12 measured ones, some of them on free surfaces. That failed our check, as it did no better between like cases than predicting no change. Against 10 measured levels of dangling bonds at Si and SiC under SiO₂, HSE06 was 0.58 eV off on average (28% of the gap). That failed our check, as it did no better between like cases than predicting no change. On Si its +1/0 levels were on average 0.31 eV too low (28%), and its 0/−1 levels 0.13 eV too high (12%). On SiC those of a C adatom over a second-layer C, which may not be the measured centre, were 2.01 eV too high (62%). Against 46 measured levels of main-group defects in bulk crystals, placed in the middle of such stacks' channels, HSE06 gave a value for 43, and was 0.13 eV off on average (7% of the gap). That missed our marks, but beat predicting no change between like cases. Against 24 measured levels of transition metals placed likewise, HSE06 was 0.18 eV off on average (13% of the gap). That passed our check. Against 9 measured levels in insulators, which are less surely assigned, HSE06 gave a value for 7, and was 0.54 eV off on average (8% of the insulator's calculated gap), mostly too low. That missed our marks, but beat predicting no change between like cases. Against 36 measured valence offsets at insulators, HSE06 was 0.73 eV off on average (36% of their size), mostly too low. That missed our marks, but beat predicting no change between like cases. HSE06's isotropic hyperfine couplings were a median of 22% from 9 measured ones. That missed our marks, but beat predicting no change between like cases. For SiO₂ on Si(001) (model 3), the HSE06 barrier for holes from Si into amorphous SiO₂, as a mean over its interfaces, is 0.69 eV (15%) under the median of 4 laboratories' measurements. For SiO₂ on Si(001) (model 3), the HSE06 barrier for electrons from the valence edge of Si into amorphous SiO₂, as a mean over its interfaces, is 0.55 eV (13%) under the median of 2 laboratories' measurements. On SiO₂ on Si(001) (model 3): The disorder of so small a cell leaves a built-in field of about 0.5 V/nm in the film, in HSE06, which shifts its levels with depth."}, {"for": ["25%: a vacancy of O, with Si₀.₇₅Ge₀.₂₅"], "about": "Plane-wave PAW DFT, with waves that fade out about a cutoff of 510 eV and end at 561, the one k-point (¼, ¼, ¼) and 0.01 eV of Gaussian smearing. The meta-GGA r²SCAN and the screened hybrid HSE06 each relaxed all the atoms, at a fixed lattice. The learned potential PET-MAD proposed the forms. Each defect is in its lowest held charge, and a group such as OH is whole unless a note says otherwise. A layer's band edges are calculated apart, in the same functional on a k-mesh, and lined up by the potential at its inner atoms. They are the bulk material's, and lack a thin layer's confinement, though a monolayer's are those of the lone sheet. A crystal's have r²SCAN's shift from spin–orbit coupling, which nothing else has, and a glass's lie in the tails of its bands. Against 10 measured activation energies of H₂'s reaction with dangling bonds and of the H's loss, with zero-point terms, HSE06 was 0.35 eV off on average (16% of their size). That missed our marks, but beat predicting no change between like cases. The others' mean misses were: HISS 0.36 eV (17%), r²SCAN 0.39 eV (18%). At the Si and Ge of a channel, its barriers counted from H₂ in the gas were on average 0.33 eV too low (21%), and its energies to free an H atom 0.48 eV too high (18%). Some of the measured barriers count from H₂ dissolved in the oxide, which could move that first error by 0.1 eV (6%) either way. Those are all in Si, SiGe, SiC or SiO₂, and no other material's, passivant's or step's energy was checked. r²SCAN's anharmonic X–H stretches were on average 2.6% from 12 measured ones, some of them on free surfaces. That failed our check, as it did no better between like cases than predicting no change. Against 10 measured levels of dangling bonds at Si and SiC under SiO₂, HSE06 was 0.58 eV off on average (28% of the gap). That failed our check, as it did no better between like cases than predicting no change. On Si its +1/0 levels were on average 0.31 eV too low (28%), and its 0/−1 levels 0.13 eV too high (12%). On SiC those of a C adatom over a second-layer C, which may not be the measured centre, were 2.01 eV too high (62%). Against 46 measured levels of main-group defects in bulk crystals, placed in the middle of such stacks' channels, HSE06 gave a value for 43, and was 0.13 eV off on average (7% of the gap). That missed our marks, but beat predicting no change between like cases. Against 24 measured levels of transition metals placed likewise, HSE06 was 0.18 eV off on average (13% of the gap). That passed our check. Against 9 measured levels in insulators, which are less surely assigned, HSE06 gave a value for 7, and was 0.54 eV off on average (8% of the insulator's calculated gap), mostly too low. That missed our marks, but beat predicting no change between like cases. Against 36 measured valence offsets at insulators, HSE06 was 0.73 eV off on average (36% of their size), mostly too low. That missed our marks, but beat predicting no change between like cases. HSE06's isotropic hyperfine couplings were a median of 22% from 9 measured ones. That missed our marks, but beat predicting no change between like cases. On SiO₂ on strained Si₀.₇₅Ge₀.₂₅(001): The disorder of so small a cell leaves a built-in field of about 0.5 V/nm in the film, in HSE06, which shifts its levels with depth. The alloy's order has two planes of pure Si and two of half Ge in turn, which a trend with depth will follow. The three planes beside interface 2 have no Ge."}, {"for": ["50%: a vacancy of O, with Si₀.₅Ge₀.₅"], "about": "Plane-wave PAW DFT, with waves that fade out about a cutoff of 510 eV and end at 561, the one k-point (¼, ¼, ¼) and 0.01 eV of Gaussian smearing. The meta-GGA r²SCAN and the screened hybrid HSE06 each relaxed all the atoms, at a fixed lattice. The learned potential PET-MAD proposed the forms. Each defect is in its lowest held charge, and a group such as OH is whole unless a note says otherwise. A layer's band edges are calculated apart, in the same functional on a k-mesh, and lined up by the potential at its inner atoms. They are the bulk material's, and lack a thin layer's confinement, though a monolayer's are those of the lone sheet. A crystal's have r²SCAN's shift from spin–orbit coupling, which nothing else has, and a glass's lie in the tails of its bands. Against 10 measured activation energies of H₂'s reaction with dangling bonds and of the H's loss, with zero-point terms, HSE06 was 0.35 eV off on average (16% of their size). That missed our marks, but beat predicting no change between like cases. The others' mean misses were: HISS 0.36 eV (17%), r²SCAN 0.39 eV (18%). At the Si and Ge of a channel, its barriers counted from H₂ in the gas were on average 0.33 eV too low (21%), and its energies to free an H atom 0.48 eV too high (18%). Some of the measured barriers count from H₂ dissolved in the oxide, which could move that first error by 0.1 eV (6%) either way. Those are all in Si, SiGe, SiC or SiO₂, and no other material's, passivant's or step's energy was checked. r²SCAN's anharmonic X–H stretches were on average 2.6% from 12 measured ones, some of them on free surfaces. That failed our check, as it did no better between like cases than predicting no change. Against 10 measured levels of dangling bonds at Si and SiC under SiO₂, HSE06 was 0.58 eV off on average (28% of the gap). That failed our check, as it did no better between like cases than predicting no change. On Si its +1/0 levels were on average 0.31 eV too low (28%), and its 0/−1 levels 0.13 eV too high (12%). On SiC those of a C adatom over a second-layer C, which may not be the measured centre, were 2.01 eV too high (62%). Against 46 measured levels of main-group defects in bulk crystals, placed in the middle of such stacks' channels, HSE06 gave a value for 43, and was 0.13 eV off on average (7% of the gap). That missed our marks, but beat predicting no change between like cases. Against 24 measured levels of transition metals placed likewise, HSE06 was 0.18 eV off on average (13% of the gap). That passed our check. Against 9 measured levels in insulators, which are less surely assigned, HSE06 gave a value for 7, and was 0.54 eV off on average (8% of the insulator's calculated gap), mostly too low. That missed our marks, but beat predicting no change between like cases. Against 36 measured valence offsets at insulators, HSE06 was 0.73 eV off on average (36% of their size), mostly too low. That missed our marks, but beat predicting no change between like cases. HSE06's isotropic hyperfine couplings were a median of 22% from 9 measured ones. That missed our marks, but beat predicting no change between like cases. For SiO₂ on strained Si₀.₅Ge₀.₅(001), the HSE06 barrier for electrons from Si₀.₅Ge₀.₅ into amorphous SiO₂, as a mean over its interfaces, is 0.70 eV (23%) under one laboratory's measurement. On SiO₂ on strained Si₀.₅Ge₀.₅(001): The disorder of so small a cell leaves a built-in field of about 0.5 V/nm in the film, in HSE06, which shifts its levels with depth."}], "members": [{"member": "0%: a vacancy of O, with Si", "note": "With the passivant: In HSE06 these atoms have left their sites in the clean stack, by up to 1.8 Å: in charge 0, Si98. The energies and levels of such a charge include that rearrangement.", "HSE06": 9.51, "HISS": 9.71, "r²SCAN": 10.08}, {"member": "25%: a vacancy of O, with Si₀.₇₅Ge₀.₂₅", "note": "With the passivant: In HSE06 these atoms have left their sites in the clean stack, by up to 1.7 Å: in charge +2, +1 and 0, Si98. The energies and levels of such a charge include that rearrangement.", "HSE06": 9.72, "HISS": 9.91, "r²SCAN": 10.28}, {"member": "50%: a vacancy of O, with Si₀.₅Ge₀.₅", "HSE06": 9.53, "HISS": 9.86, "r²SCAN": 10.0}], "agreement": {"margin": 0.05, "all methods": {"on_each_member's_sign": {"agree": 3, "disagree": 0}, "on_each_pair's_order": {"agree": 1, "disagree": 1, "too_close_to_tell": 1}}, "HISS against HSE06": {"on_each_member's_sign": {"agree": 3, "disagree": 0}, "on_each_pair's_order": {"agree": 1, "disagree": 0, "too_close_to_tell": 2}, "mean_difference": 0.24, "mean_absolute_difference_as_percent_of_the_mean_size": 2.5, "mean_absolute_difference_in_changes_between_members_as_percent_of_their_mean_size": 66.7}, "r²SCAN against HSE06": {"on_each_member's_sign": {"agree": 3, "disagree": 0}, "on_each_pair's_order": {"agree": 2, "disagree": 0, "too_close_to_tell": 1}, "mean_difference": 0.533, "mean_absolute_difference_as_percent_of_the_mean_size": 5.6, "mean_absolute_difference_in_changes_between_members_as_percent_of_their_mean_size": 47.6}}}, {"quantity": "the energy that passivation takes up, in eV, with atoms exchanged with their elements and the Fermi level at mid-gap in the material that each member names", "methods_and_checks": [{"for": ["0%: a vacancy of O, with Si"], "about": "Plane-wave PAW DFT, with waves that fade out about a cutoff of 510 eV and end at 561, the one k-point (¼, ¼, ¼) and 0.01 eV of Gaussian smearing. The meta-GGA r²SCAN and the screened hybrid HSE06 each relaxed all the atoms, at a fixed lattice. The learned potential PET-MAD proposed the forms. Each defect is in its lowest held charge, and a group such as OH is whole unless a note says otherwise. A layer's band edges are calculated apart, in the same functional on a k-mesh, and lined up by the potential at its inner atoms. They are the bulk material's, and lack a thin layer's confinement, though a monolayer's are those of the lone sheet. A crystal's have r²SCAN's shift from spin–orbit coupling, which nothing else has, and a glass's lie in the tails of its bands. Against 10 measured activation energies of H₂'s reaction with dangling bonds and of the H's loss, with zero-point terms, HSE06 was 0.35 eV off on average (16% of their size). That missed our marks, but beat predicting no change between like cases. The others' mean misses were: HISS 0.36 eV (17%), r²SCAN 0.39 eV (18%). At the Si and Ge of a channel, its barriers counted from H₂ in the gas were on average 0.33 eV too low (21%), and its energies to free an H atom 0.48 eV too high (18%). Some of the measured barriers count from H₂ dissolved in the oxide, which could move that first error by 0.1 eV (6%) either way. Those are all in Si, SiGe, SiC or SiO₂, and no other material's, passivant's or step's energy was checked. r²SCAN's anharmonic X–H stretches were on average 2.6% from 12 measured ones, some of them on free surfaces. That failed our check, as it did no better between like cases than predicting no change. Against 10 measured levels of dangling bonds at Si and SiC under SiO₂, HSE06 was 0.58 eV off on average (28% of the gap). That failed our check, as it did no better between like cases than predicting no change. On Si its +1/0 levels were on average 0.31 eV too low (28%), and its 0/−1 levels 0.13 eV too high (12%). On SiC those of a C adatom over a second-layer C, which may not be the measured centre, were 2.01 eV too high (62%). Against 46 measured levels of main-group defects in bulk crystals, placed in the middle of such stacks' channels, HSE06 gave a value for 43, and was 0.13 eV off on average (7% of the gap). That missed our marks, but beat predicting no change between like cases. Against 24 measured levels of transition metals placed likewise, HSE06 was 0.18 eV off on average (13% of the gap). That passed our check. Against 9 measured levels in insulators, which are less surely assigned, HSE06 gave a value for 7, and was 0.54 eV off on average (8% of the insulator's calculated gap), mostly too low. That missed our marks, but beat predicting no change between like cases. Against 36 measured valence offsets at insulators, HSE06 was 0.73 eV off on average (36% of their size), mostly too low. That missed our marks, but beat predicting no change between like cases. HSE06's isotropic hyperfine couplings were a median of 22% from 9 measured ones. That missed our marks, but beat predicting no change between like cases. For SiO₂ on Si(001) (model 3), the HSE06 barrier for holes from Si into amorphous SiO₂, as a mean over its interfaces, is 0.69 eV (15%) under the median of 4 laboratories' measurements. For SiO₂ on Si(001) (model 3), the HSE06 barrier for electrons from the valence edge of Si into amorphous SiO₂, as a mean over its interfaces, is 0.55 eV (13%) under the median of 2 laboratories' measurements. On SiO₂ on Si(001) (model 3): The disorder of so small a cell leaves a built-in field of about 0.5 V/nm in the film, in HSE06, which shifts its levels with depth."}, {"for": ["25%: a vacancy of O, with Si₀.₇₅Ge₀.₂₅"], "about": "Plane-wave PAW DFT, with waves that fade out about a cutoff of 510 eV and end at 561, the one k-point (¼, ¼, ¼) and 0.01 eV of Gaussian smearing. The meta-GGA r²SCAN and the screened hybrid HSE06 each relaxed all the atoms, at a fixed lattice. The learned potential PET-MAD proposed the forms. Each defect is in its lowest held charge, and a group such as OH is whole unless a note says otherwise. A layer's band edges are calculated apart, in the same functional on a k-mesh, and lined up by the potential at its inner atoms. They are the bulk material's, and lack a thin layer's confinement, though a monolayer's are those of the lone sheet. A crystal's have r²SCAN's shift from spin–orbit coupling, which nothing else has, and a glass's lie in the tails of its bands. Against 10 measured activation energies of H₂'s reaction with dangling bonds and of the H's loss, with zero-point terms, HSE06 was 0.35 eV off on average (16% of their size). That missed our marks, but beat predicting no change between like cases. The others' mean misses were: HISS 0.36 eV (17%), r²SCAN 0.39 eV (18%). At the Si and Ge of a channel, its barriers counted from H₂ in the gas were on average 0.33 eV too low (21%), and its energies to free an H atom 0.48 eV too high (18%). Some of the measured barriers count from H₂ dissolved in the oxide, which could move that first error by 0.1 eV (6%) either way. Those are all in Si, SiGe, SiC or SiO₂, and no other material's, passivant's or step's energy was checked. r²SCAN's anharmonic X–H stretches were on average 2.6% from 12 measured ones, some of them on free surfaces. That failed our check, as it did no better between like cases than predicting no change. Against 10 measured levels of dangling bonds at Si and SiC under SiO₂, HSE06 was 0.58 eV off on average (28% of the gap). That failed our check, as it did no better between like cases than predicting no change. On Si its +1/0 levels were on average 0.31 eV too low (28%), and its 0/−1 levels 0.13 eV too high (12%). On SiC those of a C adatom over a second-layer C, which may not be the measured centre, were 2.01 eV too high (62%). Against 46 measured levels of main-group defects in bulk crystals, placed in the middle of such stacks' channels, HSE06 gave a value for 43, and was 0.13 eV off on average (7% of the gap). That missed our marks, but beat predicting no change between like cases. Against 24 measured levels of transition metals placed likewise, HSE06 was 0.18 eV off on average (13% of the gap). That passed our check. Against 9 measured levels in insulators, which are less surely assigned, HSE06 gave a value for 7, and was 0.54 eV off on average (8% of the insulator's calculated gap), mostly too low. That missed our marks, but beat predicting no change between like cases. Against 36 measured valence offsets at insulators, HSE06 was 0.73 eV off on average (36% of their size), mostly too low. That missed our marks, but beat predicting no change between like cases. HSE06's isotropic hyperfine couplings were a median of 22% from 9 measured ones. That missed our marks, but beat predicting no change between like cases. On SiO₂ on strained Si₀.₇₅Ge₀.₂₅(001): The disorder of so small a cell leaves a built-in field of about 0.5 V/nm in the film, in HSE06, which shifts its levels with depth. The alloy's order has two planes of pure Si and two of half Ge in turn, which a trend with depth will follow. The three planes beside interface 2 have no Ge."}, {"for": ["50%: a vacancy of O, with Si₀.₅Ge₀.₅"], "about": "Plane-wave PAW DFT, with waves that fade out about a cutoff of 510 eV and end at 561, the one k-point (¼, ¼, ¼) and 0.01 eV of Gaussian smearing. The meta-GGA r²SCAN and the screened hybrid HSE06 each relaxed all the atoms, at a fixed lattice. The learned potential PET-MAD proposed the forms. Each defect is in its lowest held charge, and a group such as OH is whole unless a note says otherwise. A layer's band edges are calculated apart, in the same functional on a k-mesh, and lined up by the potential at its inner atoms. They are the bulk material's, and lack a thin layer's confinement, though a monolayer's are those of the lone sheet. A crystal's have r²SCAN's shift from spin–orbit coupling, which nothing else has, and a glass's lie in the tails of its bands. Against 10 measured activation energies of H₂'s reaction with dangling bonds and of the H's loss, with zero-point terms, HSE06 was 0.35 eV off on average (16% of their size). That missed our marks, but beat predicting no change between like cases. The others' mean misses were: HISS 0.36 eV (17%), r²SCAN 0.39 eV (18%). At the Si and Ge of a channel, its barriers counted from H₂ in the gas were on average 0.33 eV too low (21%), and its energies to free an H atom 0.48 eV too high (18%). Some of the measured barriers count from H₂ dissolved in the oxide, which could move that first error by 0.1 eV (6%) either way. Those are all in Si, SiGe, SiC or SiO₂, and no other material's, passivant's or step's energy was checked. r²SCAN's anharmonic X–H stretches were on average 2.6% from 12 measured ones, some of them on free surfaces. That failed our check, as it did no better between like cases than predicting no change. Against 10 measured levels of dangling bonds at Si and SiC under SiO₂, HSE06 was 0.58 eV off on average (28% of the gap). That failed our check, as it did no better between like cases than predicting no change. On Si its +1/0 levels were on average 0.31 eV too low (28%), and its 0/−1 levels 0.13 eV too high (12%). On SiC those of a C adatom over a second-layer C, which may not be the measured centre, were 2.01 eV too high (62%). Against 46 measured levels of main-group defects in bulk crystals, placed in the middle of such stacks' channels, HSE06 gave a value for 43, and was 0.13 eV off on average (7% of the gap). That missed our marks, but beat predicting no change between like cases. Against 24 measured levels of transition metals placed likewise, HSE06 was 0.18 eV off on average (13% of the gap). That passed our check. Against 9 measured levels in insulators, which are less surely assigned, HSE06 gave a value for 7, and was 0.54 eV off on average (8% of the insulator's calculated gap), mostly too low. That missed our marks, but beat predicting no change between like cases. Against 36 measured valence offsets at insulators, HSE06 was 0.73 eV off on average (36% of their size), mostly too low. That missed our marks, but beat predicting no change between like cases. HSE06's isotropic hyperfine couplings were a median of 22% from 9 measured ones. That missed our marks, but beat predicting no change between like cases. For SiO₂ on strained Si₀.₅Ge₀.₅(001), the HSE06 barrier for electrons from Si₀.₅Ge₀.₅ into amorphous SiO₂, as a mean over its interfaces, is 0.70 eV (23%) under one laboratory's measurement. On SiO₂ on strained Si₀.₅Ge₀.₅(001): The disorder of so small a cell leaves a built-in field of about 0.5 V/nm in the film, in HSE06, which shifts its levels with depth."}], "members": [{"member": "0%: a vacancy of O, with Si", "note": "With the passivant: In HSE06 these atoms have left their sites in the clean stack, by up to 1.8 Å: in charge 0, Si98. The energies and levels of such a charge include that rearrangement.", "HSE06": -7.95, "HISS": -8.41, "r²SCAN": -8.37}, {"member": "25%: a vacancy of O, with Si₀.₇₅Ge₀.₂₅", "note": "With the passivant: In HSE06 these atoms have left their sites in the clean stack, by up to 1.7 Å: in charge +2, +1 and 0, Si98. The energies and levels of such a charge include that rearrangement.", "HSE06": -8.16, "HISS": -8.62, "r²SCAN": -8.57}, {"member": "50%: a vacancy of O, with Si₀.₅Ge₀.₅", "HSE06": -7.98, "HISS": -8.57, "r²SCAN": -8.29}], "agreement": {"margin": 0.05, "all methods": {"on_each_member's_sign": {"agree": 3, "disagree": 0}, "on_each_pair's_order": {"agree": 1, "disagree": 1, "too_close_to_tell": 1}}, "HISS against HSE06": {"on_each_member's_sign": {"agree": 3, "disagree": 0}, "on_each_pair's_order": {"agree": 1, "disagree": 0, "too_close_to_tell": 2}, "mean_difference": -0.503, "mean_absolute_difference_as_percent_of_the_mean_size": 6.3, "mean_absolute_difference_in_changes_between_members_as_percent_of_their_mean_size": 61.9}, "r²SCAN against HSE06": {"on_each_member's_sign": {"agree": 3, "disagree": 0}, "on_each_pair's_order": {"agree": 2, "disagree": 0, "too_close_to_tell": 1}, "mean_difference": -0.38, "mean_absolute_difference_as_percent_of_the_mean_size": 4.7, "mean_absolute_difference_in_changes_between_members_as_percent_of_their_mean_size": 52.4}}}, {"quantity": "the level +2/+1 with the passivant, in eV over the valence edge of the material that each member names", "methods_and_checks": [{"for": ["0%: a vacancy of O, with Si"], "about": "Plane-wave PAW DFT, with waves that fade out about a cutoff of 510 eV and end at 561, the one k-point (¼, ¼, ¼) and 0.01 eV of Gaussian smearing. The meta-GGA r²SCAN and the screened hybrid HSE06 each relaxed all the atoms, at a fixed lattice. The learned potential PET-MAD proposed the forms. Each defect is in its lowest held charge, and a group such as OH is whole unless a note says otherwise. A layer's band edges are calculated apart, in the same functional on a k-mesh, and lined up by the potential at its inner atoms. They are the bulk material's, and lack a thin layer's confinement, though a monolayer's are those of the lone sheet. A crystal's have r²SCAN's shift from spin–orbit coupling, which nothing else has, and a glass's lie in the tails of its bands. Against 10 measured activation energies of H₂'s reaction with dangling bonds and of the H's loss, with zero-point terms, HSE06 was 0.35 eV off on average (16% of their size). That missed our marks, but beat predicting no change between like cases. The others' mean misses were: HISS 0.36 eV (17%), r²SCAN 0.39 eV (18%). At the Si and Ge of a channel, its barriers counted from H₂ in the gas were on average 0.33 eV too low (21%), and its energies to free an H atom 0.48 eV too high (18%). Some of the measured barriers count from H₂ dissolved in the oxide, which could move that first error by 0.1 eV (6%) either way. Those are all in Si, SiGe, SiC or SiO₂, and no other material's, passivant's or step's energy was checked. r²SCAN's anharmonic X–H stretches were on average 2.6% from 12 measured ones, some of them on free surfaces. That failed our check, as it did no better between like cases than predicting no change. Against 10 measured levels of dangling bonds at Si and SiC under SiO₂, HSE06 was 0.58 eV off on average (28% of the gap). That failed our check, as it did no better between like cases than predicting no change. On Si its +1/0 levels were on average 0.31 eV too low (28%), and its 0/−1 levels 0.13 eV too high (12%). On SiC those of a C adatom over a second-layer C, which may not be the measured centre, were 2.01 eV too high (62%). Against 46 measured levels of main-group defects in bulk crystals, placed in the middle of such stacks' channels, HSE06 gave a value for 43, and was 0.13 eV off on average (7% of the gap). That missed our marks, but beat predicting no change between like cases. Against 24 measured levels of transition metals placed likewise, HSE06 was 0.18 eV off on average (13% of the gap). That passed our check. Against 9 measured levels in insulators, which are less surely assigned, HSE06 gave a value for 7, and was 0.54 eV off on average (8% of the insulator's calculated gap), mostly too low. That missed our marks, but beat predicting no change between like cases. Against 36 measured valence offsets at insulators, HSE06 was 0.73 eV off on average (36% of their size), mostly too low. That missed our marks, but beat predicting no change between like cases. HSE06's isotropic hyperfine couplings were a median of 22% from 9 measured ones. That missed our marks, but beat predicting no change between like cases. For SiO₂ on Si(001) (model 3), the HSE06 barrier for holes from Si into amorphous SiO₂, as a mean over its interfaces, is 0.69 eV (15%) under the median of 4 laboratories' measurements. For SiO₂ on Si(001) (model 3), the HSE06 barrier for electrons from the valence edge of Si into amorphous SiO₂, as a mean over its interfaces, is 0.55 eV (13%) under the median of 2 laboratories' measurements. On SiO₂ on Si(001) (model 3): The disorder of so small a cell leaves a built-in field of about 0.5 V/nm in the film, in HSE06, which shifts its levels with depth."}, {"for": ["25%: a vacancy of O, with Si₀.₇₅Ge₀.₂₅"], "about": "Plane-wave PAW DFT, with waves that fade out about a cutoff of 510 eV and end at 561, the one k-point (¼, ¼, ¼) and 0.01 eV of Gaussian smearing. The meta-GGA r²SCAN and the screened hybrid HSE06 each relaxed all the atoms, at a fixed lattice. The learned potential PET-MAD proposed the forms. Each defect is in its lowest held charge, and a group such as OH is whole unless a note says otherwise. A layer's band edges are calculated apart, in the same functional on a k-mesh, and lined up by the potential at its inner atoms. They are the bulk material's, and lack a thin layer's confinement, though a monolayer's are those of the lone sheet. A crystal's have r²SCAN's shift from spin–orbit coupling, which nothing else has, and a glass's lie in the tails of its bands. Against 10 measured activation energies of H₂'s reaction with dangling bonds and of the H's loss, with zero-point terms, HSE06 was 0.35 eV off on average (16% of their size). That missed our marks, but beat predicting no change between like cases. The others' mean misses were: HISS 0.36 eV (17%), r²SCAN 0.39 eV (18%). At the Si and Ge of a channel, its barriers counted from H₂ in the gas were on average 0.33 eV too low (21%), and its energies to free an H atom 0.48 eV too high (18%). Some of the measured barriers count from H₂ dissolved in the oxide, which could move that first error by 0.1 eV (6%) either way. Those are all in Si, SiGe, SiC or SiO₂, and no other material's, passivant's or step's energy was checked. r²SCAN's anharmonic X–H stretches were on average 2.6% from 12 measured ones, some of them on free surfaces. That failed our check, as it did no better between like cases than predicting no change. Against 10 measured levels of dangling bonds at Si and SiC under SiO₂, HSE06 was 0.58 eV off on average (28% of the gap). That failed our check, as it did no better between like cases than predicting no change. On Si its +1/0 levels were on average 0.31 eV too low (28%), and its 0/−1 levels 0.13 eV too high (12%). On SiC those of a C adatom over a second-layer C, which may not be the measured centre, were 2.01 eV too high (62%). Against 46 measured levels of main-group defects in bulk crystals, placed in the middle of such stacks' channels, HSE06 gave a value for 43, and was 0.13 eV off on average (7% of the gap). That missed our marks, but beat predicting no change between like cases. Against 24 measured levels of transition metals placed likewise, HSE06 was 0.18 eV off on average (13% of the gap). That passed our check. Against 9 measured levels in insulators, which are less surely assigned, HSE06 gave a value for 7, and was 0.54 eV off on average (8% of the insulator's calculated gap), mostly too low. That missed our marks, but beat predicting no change between like cases. Against 36 measured valence offsets at insulators, HSE06 was 0.73 eV off on average (36% of their size), mostly too low. That missed our marks, but beat predicting no change between like cases. HSE06's isotropic hyperfine couplings were a median of 22% from 9 measured ones. That missed our marks, but beat predicting no change between like cases. On SiO₂ on strained Si₀.₇₅Ge₀.₂₅(001): The disorder of so small a cell leaves a built-in field of about 0.5 V/nm in the film, in HSE06, which shifts its levels with depth. The alloy's order has two planes of pure Si and two of half Ge in turn, which a trend with depth will follow. The three planes beside interface 2 have no Ge."}, {"for": ["50%: a vacancy of O, with Si₀.₅Ge₀.₅"], "about": "Plane-wave PAW DFT, with waves that fade out about a cutoff of 510 eV and end at 561, the one k-point (¼, ¼, ¼) and 0.01 eV of Gaussian smearing. The meta-GGA r²SCAN and the screened hybrid HSE06 each relaxed all the atoms, at a fixed lattice. The learned potential PET-MAD proposed the forms. Each defect is in its lowest held charge, and a group such as OH is whole unless a note says otherwise. A layer's band edges are calculated apart, in the same functional on a k-mesh, and lined up by the potential at its inner atoms. They are the bulk material's, and lack a thin layer's confinement, though a monolayer's are those of the lone sheet. A crystal's have r²SCAN's shift from spin–orbit coupling, which nothing else has, and a glass's lie in the tails of its bands. Against 10 measured activation energies of H₂'s reaction with dangling bonds and of the H's loss, with zero-point terms, HSE06 was 0.35 eV off on average (16% of their size). That missed our marks, but beat predicting no change between like cases. The others' mean misses were: HISS 0.36 eV (17%), r²SCAN 0.39 eV (18%). At the Si and Ge of a channel, its barriers counted from H₂ in the gas were on average 0.33 eV too low (21%), and its energies to free an H atom 0.48 eV too high (18%). Some of the measured barriers count from H₂ dissolved in the oxide, which could move that first error by 0.1 eV (6%) either way. Those are all in Si, SiGe, SiC or SiO₂, and no other material's, passivant's or step's energy was checked. r²SCAN's anharmonic X–H stretches were on average 2.6% from 12 measured ones, some of them on free surfaces. That failed our check, as it did no better between like cases than predicting no change. Against 10 measured levels of dangling bonds at Si and SiC under SiO₂, HSE06 was 0.58 eV off on average (28% of the gap). That failed our check, as it did no better between like cases than predicting no change. On Si its +1/0 levels were on average 0.31 eV too low (28%), and its 0/−1 levels 0.13 eV too high (12%). On SiC those of a C adatom over a second-layer C, which may not be the measured centre, were 2.01 eV too high (62%). Against 46 measured levels of main-group defects in bulk crystals, placed in the middle of such stacks' channels, HSE06 gave a value for 43, and was 0.13 eV off on average (7% of the gap). That missed our marks, but beat predicting no change between like cases. Against 24 measured levels of transition metals placed likewise, HSE06 was 0.18 eV off on average (13% of the gap). That passed our check. Against 9 measured levels in insulators, which are less surely assigned, HSE06 gave a value for 7, and was 0.54 eV off on average (8% of the insulator's calculated gap), mostly too low. That missed our marks, but beat predicting no change between like cases. Against 36 measured valence offsets at insulators, HSE06 was 0.73 eV off on average (36% of their size), mostly too low. That missed our marks, but beat predicting no change between like cases. HSE06's isotropic hyperfine couplings were a median of 22% from 9 measured ones. That missed our marks, but beat predicting no change between like cases. For SiO₂ on strained Si₀.₅Ge₀.₅(001), the HSE06 barrier for electrons from Si₀.₅Ge₀.₅ into amorphous SiO₂, as a mean over its interfaces, is 0.70 eV (23%) under one laboratory's measurement. On SiO₂ on strained Si₀.₅Ge₀.₅(001): The disorder of so small a cell leaves a built-in field of about 0.5 V/nm in the film, in HSE06, which shifts its levels with depth."}], "members": [{"member": "0%: a vacancy of O, with Si", "note": "In HSE06 these two charges are never the lowest together. With the passivant: In HSE06 these atoms have left their sites in the clean stack, by up to 1.8 Å: in charge 0, Si98. The energies and levels of such a charge include that rearrangement.", "HSE06": 0.16, "HISS": 0.32, "TASK": -0.54, "r²SCAN": -0.17}, {"member": "25%: a vacancy of O, with Si₀.₇₅Ge₀.₂₅", "note": "In HSE06 these two charges are never the lowest together. With the passivant: In HSE06 these atoms have left their sites in the clean stack, by up to 1.7 Å: in charge +2, +1 and 0, Si98. The energies and levels of such a charge include that rearrangement.", "HSE06": -0.04, "HISS": 0.05, "TASK": -0.3, "r²SCAN": -0.21}, {"member": "50%: a vacancy of O, with Si₀.₅Ge₀.₅", "note": "In HSE06 these two charges are never the lowest together.", "r²SCAN": -0.3}]}, {"quantity": "the level +2/0 with the passivant, in eV over the valence edge of the material that each member names", "methods_and_checks": [{"for": ["0%: a vacancy of O, with Si"], "about": "Plane-wave PAW DFT, with waves that fade out about a cutoff of 510 eV and end at 561, the one k-point (¼, ¼, ¼) and 0.01 eV of Gaussian smearing. The meta-GGA r²SCAN and the screened hybrid HSE06 each relaxed all the atoms, at a fixed lattice. The learned potential PET-MAD proposed the forms. Each defect is in its lowest held charge, and a group such as OH is whole unless a note says otherwise. A layer's band edges are calculated apart, in the same functional on a k-mesh, and lined up by the potential at its inner atoms. They are the bulk material's, and lack a thin layer's confinement, though a monolayer's are those of the lone sheet. A crystal's have r²SCAN's shift from spin–orbit coupling, which nothing else has, and a glass's lie in the tails of its bands. Against 10 measured activation energies of H₂'s reaction with dangling bonds and of the H's loss, with zero-point terms, HSE06 was 0.35 eV off on average (16% of their size). That missed our marks, but beat predicting no change between like cases. The others' mean misses were: HISS 0.36 eV (17%), r²SCAN 0.39 eV (18%). At the Si and Ge of a channel, its barriers counted from H₂ in the gas were on average 0.33 eV too low (21%), and its energies to free an H atom 0.48 eV too high (18%). Some of the measured barriers count from H₂ dissolved in the oxide, which could move that first error by 0.1 eV (6%) either way. Those are all in Si, SiGe, SiC or SiO₂, and no other material's, passivant's or step's energy was checked. r²SCAN's anharmonic X–H stretches were on average 2.6% from 12 measured ones, some of them on free surfaces. That failed our check, as it did no better between like cases than predicting no change. Against 10 measured levels of dangling bonds at Si and SiC under SiO₂, HSE06 was 0.58 eV off on average (28% of the gap). That failed our check, as it did no better between like cases than predicting no change. On Si its +1/0 levels were on average 0.31 eV too low (28%), and its 0/−1 levels 0.13 eV too high (12%). On SiC those of a C adatom over a second-layer C, which may not be the measured centre, were 2.01 eV too high (62%). Against 46 measured levels of main-group defects in bulk crystals, placed in the middle of such stacks' channels, HSE06 gave a value for 43, and was 0.13 eV off on average (7% of the gap). That missed our marks, but beat predicting no change between like cases. Against 24 measured levels of transition metals placed likewise, HSE06 was 0.18 eV off on average (13% of the gap). That passed our check. Against 9 measured levels in insulators, which are less surely assigned, HSE06 gave a value for 7, and was 0.54 eV off on average (8% of the insulator's calculated gap), mostly too low. That missed our marks, but beat predicting no change between like cases. Against 36 measured valence offsets at insulators, HSE06 was 0.73 eV off on average (36% of their size), mostly too low. That missed our marks, but beat predicting no change between like cases. HSE06's isotropic hyperfine couplings were a median of 22% from 9 measured ones. That missed our marks, but beat predicting no change between like cases. For SiO₂ on Si(001) (model 3), the HSE06 barrier for holes from Si into amorphous SiO₂, as a mean over its interfaces, is 0.69 eV (15%) under the median of 4 laboratories' measurements. For SiO₂ on Si(001) (model 3), the HSE06 barrier for electrons from the valence edge of Si into amorphous SiO₂, as a mean over its interfaces, is 0.55 eV (13%) under the median of 2 laboratories' measurements. On SiO₂ on Si(001) (model 3): The disorder of so small a cell leaves a built-in field of about 0.5 V/nm in the film, in HSE06, which shifts its levels with depth."}, {"for": ["25%: a vacancy of O, with Si₀.₇₅Ge₀.₂₅"], "about": "Plane-wave PAW DFT, with waves that fade out about a cutoff of 510 eV and end at 561, the one k-point (¼, ¼, ¼) and 0.01 eV of Gaussian smearing. The meta-GGA r²SCAN and the screened hybrid HSE06 each relaxed all the atoms, at a fixed lattice. The learned potential PET-MAD proposed the forms. Each defect is in its lowest held charge, and a group such as OH is whole unless a note says otherwise. A layer's band edges are calculated apart, in the same functional on a k-mesh, and lined up by the potential at its inner atoms. They are the bulk material's, and lack a thin layer's confinement, though a monolayer's are those of the lone sheet. A crystal's have r²SCAN's shift from spin–orbit coupling, which nothing else has, and a glass's lie in the tails of its bands. Against 10 measured activation energies of H₂'s reaction with dangling bonds and of the H's loss, with zero-point terms, HSE06 was 0.35 eV off on average (16% of their size). That missed our marks, but beat predicting no change between like cases. The others' mean misses were: HISS 0.36 eV (17%), r²SCAN 0.39 eV (18%). At the Si and Ge of a channel, its barriers counted from H₂ in the gas were on average 0.33 eV too low (21%), and its energies to free an H atom 0.48 eV too high (18%). Some of the measured barriers count from H₂ dissolved in the oxide, which could move that first error by 0.1 eV (6%) either way. Those are all in Si, SiGe, SiC or SiO₂, and no other material's, passivant's or step's energy was checked. r²SCAN's anharmonic X–H stretches were on average 2.6% from 12 measured ones, some of them on free surfaces. That failed our check, as it did no better between like cases than predicting no change. Against 10 measured levels of dangling bonds at Si and SiC under SiO₂, HSE06 was 0.58 eV off on average (28% of the gap). That failed our check, as it did no better between like cases than predicting no change. On Si its +1/0 levels were on average 0.31 eV too low (28%), and its 0/−1 levels 0.13 eV too high (12%). On SiC those of a C adatom over a second-layer C, which may not be the measured centre, were 2.01 eV too high (62%). Against 46 measured levels of main-group defects in bulk crystals, placed in the middle of such stacks' channels, HSE06 gave a value for 43, and was 0.13 eV off on average (7% of the gap). That missed our marks, but beat predicting no change between like cases. Against 24 measured levels of transition metals placed likewise, HSE06 was 0.18 eV off on average (13% of the gap). That passed our check. Against 9 measured levels in insulators, which are less surely assigned, HSE06 gave a value for 7, and was 0.54 eV off on average (8% of the insulator's calculated gap), mostly too low. That missed our marks, but beat predicting no change between like cases. Against 36 measured valence offsets at insulators, HSE06 was 0.73 eV off on average (36% of their size), mostly too low. That missed our marks, but beat predicting no change between like cases. HSE06's isotropic hyperfine couplings were a median of 22% from 9 measured ones. That missed our marks, but beat predicting no change between like cases. On SiO₂ on strained Si₀.₇₅Ge₀.₂₅(001): The disorder of so small a cell leaves a built-in field of about 0.5 V/nm in the film, in HSE06, which shifts its levels with depth. The alloy's order has two planes of pure Si and two of half Ge in turn, which a trend with depth will follow. The three planes beside interface 2 have no Ge."}, {"for": ["50%: a vacancy of O, with Si₀.₅Ge₀.₅"], "about": "Plane-wave PAW DFT, with waves that fade out about a cutoff of 510 eV and end at 561, the one k-point (¼, ¼, ¼) and 0.01 eV of Gaussian smearing. The meta-GGA r²SCAN and the screened hybrid HSE06 each relaxed all the atoms, at a fixed lattice. The learned potential PET-MAD proposed the forms. Each defect is in its lowest held charge, and a group such as OH is whole unless a note says otherwise. A layer's band edges are calculated apart, in the same functional on a k-mesh, and lined up by the potential at its inner atoms. They are the bulk material's, and lack a thin layer's confinement, though a monolayer's are those of the lone sheet. A crystal's have r²SCAN's shift from spin–orbit coupling, which nothing else has, and a glass's lie in the tails of its bands. Against 10 measured activation energies of H₂'s reaction with dangling bonds and of the H's loss, with zero-point terms, HSE06 was 0.35 eV off on average (16% of their size). That missed our marks, but beat predicting no change between like cases. The others' mean misses were: HISS 0.36 eV (17%), r²SCAN 0.39 eV (18%). At the Si and Ge of a channel, its barriers counted from H₂ in the gas were on average 0.33 eV too low (21%), and its energies to free an H atom 0.48 eV too high (18%). Some of the measured barriers count from H₂ dissolved in the oxide, which could move that first error by 0.1 eV (6%) either way. Those are all in Si, SiGe, SiC or SiO₂, and no other material's, passivant's or step's energy was checked. r²SCAN's anharmonic X–H stretches were on average 2.6% from 12 measured ones, some of them on free surfaces. That failed our check, as it did no better between like cases than predicting no change. Against 10 measured levels of dangling bonds at Si and SiC under SiO₂, HSE06 was 0.58 eV off on average (28% of the gap). That failed our check, as it did no better between like cases than predicting no change. On Si its +1/0 levels were on average 0.31 eV too low (28%), and its 0/−1 levels 0.13 eV too high (12%). On SiC those of a C adatom over a second-layer C, which may not be the measured centre, were 2.01 eV too high (62%). Against 46 measured levels of main-group defects in bulk crystals, placed in the middle of such stacks' channels, HSE06 gave a value for 43, and was 0.13 eV off on average (7% of the gap). That missed our marks, but beat predicting no change between like cases. Against 24 measured levels of transition metals placed likewise, HSE06 was 0.18 eV off on average (13% of the gap). That passed our check. Against 9 measured levels in insulators, which are less surely assigned, HSE06 gave a value for 7, and was 0.54 eV off on average (8% of the insulator's calculated gap), mostly too low. That missed our marks, but beat predicting no change between like cases. Against 36 measured valence offsets at insulators, HSE06 was 0.73 eV off on average (36% of their size), mostly too low. That missed our marks, but beat predicting no change between like cases. HSE06's isotropic hyperfine couplings were a median of 22% from 9 measured ones. That missed our marks, but beat predicting no change between like cases. For SiO₂ on strained Si₀.₅Ge₀.₅(001), the HSE06 barrier for electrons from Si₀.₅Ge₀.₅ into amorphous SiO₂, as a mean over its interfaces, is 0.70 eV (23%) under one laboratory's measurement. On SiO₂ on strained Si₀.₅Ge₀.₅(001): The disorder of so small a cell leaves a built-in field of about 0.5 V/nm in the film, in HSE06, which shifts its levels with depth."}], "members": [{"member": "0%: a vacancy of O, with Si", "note": "With the passivant: In HSE06 these atoms have left their sites in the clean stack, by up to 1.8 Å: in charge 0, Si98. The energies and levels of such a charge include that rearrangement.", "HSE06": -0.42, "HISS": -0.2, "TASK": -1.06, "r²SCAN": -0.72}, {"member": "25%: a vacancy of O, with Si₀.₇₅Ge₀.₂₅", "note": "With the passivant: In HSE06 these atoms have left their sites in the clean stack, by up to 1.7 Å: in charge +2, +1 and 0, Si98. The energies and levels of such a charge include that rearrangement.", "HSE06": -0.74, "HISS": -0.61, "TASK": -1.22, "r²SCAN": -0.95}, {"member": "50%: a vacancy of O, with Si₀.₅Ge₀.₅", "HSE06": -0.86, "HISS": -0.81, "TASK": -1.07, "r²SCAN": -0.96}], "agreement": {"margin": 0.05, "HISS against HSE06": {"on_each_member's_sign": {"agree": 3, "disagree": 0}, "on_each_pair's_order": {"agree": 3, "disagree": 0}, "mean_difference": 0.133, "mean_absolute_difference_as_percent_of_the_mean_size": 19.8, "mean_absolute_difference_in_changes_between_members_as_percent_of_their_mean_size": 38.6}, "TASK against HSE06": {"on_each_member's_sign": {"agree": 3, "disagree": 0}, "on_each_pair's_order": {"agree": 1, "disagree": 1, "too_close_to_tell": 1}, "mean_difference": -0.443, "mean_absolute_difference_as_percent_of_the_mean_size": 65.8, "mean_absolute_difference_in_changes_between_members_as_percent_of_their_mean_size": 97.7}, "r²SCAN against HSE06": {"on_each_member's_sign": {"agree": 3, "disagree": 0}, "on_each_pair's_order": {"agree": 2, "disagree": 0, "too_close_to_tell": 1}, "mean_difference": -0.203, "mean_absolute_difference_as_percent_of_the_mean_size": 30.2, "mean_absolute_difference_in_changes_between_members_as_percent_of_their_mean_size": 45.5}}}, {"quantity": "the level +1/0 with the passivant, in eV over the valence edge of the material that each member names", "methods_and_checks": [{"for": ["0%: a vacancy of O, with Si"], "about": "Plane-wave PAW DFT, with waves that fade out about a cutoff of 510 eV and end at 561, the one k-point (¼, ¼, ¼) and 0.01 eV of Gaussian smearing. The meta-GGA r²SCAN and the screened hybrid HSE06 each relaxed all the atoms, at a fixed lattice. The learned potential PET-MAD proposed the forms. Each defect is in its lowest held charge, and a group such as OH is whole unless a note says otherwise. A layer's band edges are calculated apart, in the same functional on a k-mesh, and lined up by the potential at its inner atoms. They are the bulk material's, and lack a thin layer's confinement, though a monolayer's are those of the lone sheet. A crystal's have r²SCAN's shift from spin–orbit coupling, which nothing else has, and a glass's lie in the tails of its bands. Against 10 measured activation energies of H₂'s reaction with dangling bonds and of the H's loss, with zero-point terms, HSE06 was 0.35 eV off on average (16% of their size). That missed our marks, but beat predicting no change between like cases. The others' mean misses were: HISS 0.36 eV (17%), r²SCAN 0.39 eV (18%). At the Si and Ge of a channel, its barriers counted from H₂ in the gas were on average 0.33 eV too low (21%), and its energies to free an H atom 0.48 eV too high (18%). Some of the measured barriers count from H₂ dissolved in the oxide, which could move that first error by 0.1 eV (6%) either way. Those are all in Si, SiGe, SiC or SiO₂, and no other material's, passivant's or step's energy was checked. r²SCAN's anharmonic X–H stretches were on average 2.6% from 12 measured ones, some of them on free surfaces. That failed our check, as it did no better between like cases than predicting no change. Against 10 measured levels of dangling bonds at Si and SiC under SiO₂, HSE06 was 0.58 eV off on average (28% of the gap). That failed our check, as it did no better between like cases than predicting no change. On Si its +1/0 levels were on average 0.31 eV too low (28%), and its 0/−1 levels 0.13 eV too high (12%). On SiC those of a C adatom over a second-layer C, which may not be the measured centre, were 2.01 eV too high (62%). Against 46 measured levels of main-group defects in bulk crystals, placed in the middle of such stacks' channels, HSE06 gave a value for 43, and was 0.13 eV off on average (7% of the gap). That missed our marks, but beat predicting no change between like cases. Against 24 measured levels of transition metals placed likewise, HSE06 was 0.18 eV off on average (13% of the gap). That passed our check. Against 9 measured levels in insulators, which are less surely assigned, HSE06 gave a value for 7, and was 0.54 eV off on average (8% of the insulator's calculated gap), mostly too low. That missed our marks, but beat predicting no change between like cases. Against 36 measured valence offsets at insulators, HSE06 was 0.73 eV off on average (36% of their size), mostly too low. That missed our marks, but beat predicting no change between like cases. HSE06's isotropic hyperfine couplings were a median of 22% from 9 measured ones. That missed our marks, but beat predicting no change between like cases. For SiO₂ on Si(001) (model 3), the HSE06 barrier for holes from Si into amorphous SiO₂, as a mean over its interfaces, is 0.69 eV (15%) under the median of 4 laboratories' measurements. For SiO₂ on Si(001) (model 3), the HSE06 barrier for electrons from the valence edge of Si into amorphous SiO₂, as a mean over its interfaces, is 0.55 eV (13%) under the median of 2 laboratories' measurements. On SiO₂ on Si(001) (model 3): The disorder of so small a cell leaves a built-in field of about 0.5 V/nm in the film, in HSE06, which shifts its levels with depth."}, {"for": ["25%: a vacancy of O, with Si₀.₇₅Ge₀.₂₅"], "about": "Plane-wave PAW DFT, with waves that fade out about a cutoff of 510 eV and end at 561, the one k-point (¼, ¼, ¼) and 0.01 eV of Gaussian smearing. The meta-GGA r²SCAN and the screened hybrid HSE06 each relaxed all the atoms, at a fixed lattice. The learned potential PET-MAD proposed the forms. Each defect is in its lowest held charge, and a group such as OH is whole unless a note says otherwise. A layer's band edges are calculated apart, in the same functional on a k-mesh, and lined up by the potential at its inner atoms. They are the bulk material's, and lack a thin layer's confinement, though a monolayer's are those of the lone sheet. A crystal's have r²SCAN's shift from spin–orbit coupling, which nothing else has, and a glass's lie in the tails of its bands. Against 10 measured activation energies of H₂'s reaction with dangling bonds and of the H's loss, with zero-point terms, HSE06 was 0.35 eV off on average (16% of their size). That missed our marks, but beat predicting no change between like cases. The others' mean misses were: HISS 0.36 eV (17%), r²SCAN 0.39 eV (18%). At the Si and Ge of a channel, its barriers counted from H₂ in the gas were on average 0.33 eV too low (21%), and its energies to free an H atom 0.48 eV too high (18%). Some of the measured barriers count from H₂ dissolved in the oxide, which could move that first error by 0.1 eV (6%) either way. Those are all in Si, SiGe, SiC or SiO₂, and no other material's, passivant's or step's energy was checked. r²SCAN's anharmonic X–H stretches were on average 2.6% from 12 measured ones, some of them on free surfaces. That failed our check, as it did no better between like cases than predicting no change. Against 10 measured levels of dangling bonds at Si and SiC under SiO₂, HSE06 was 0.58 eV off on average (28% of the gap). That failed our check, as it did no better between like cases than predicting no change. On Si its +1/0 levels were on average 0.31 eV too low (28%), and its 0/−1 levels 0.13 eV too high (12%). On SiC those of a C adatom over a second-layer C, which may not be the measured centre, were 2.01 eV too high (62%). Against 46 measured levels of main-group defects in bulk crystals, placed in the middle of such stacks' channels, HSE06 gave a value for 43, and was 0.13 eV off on average (7% of the gap). That missed our marks, but beat predicting no change between like cases. Against 24 measured levels of transition metals placed likewise, HSE06 was 0.18 eV off on average (13% of the gap). That passed our check. Against 9 measured levels in insulators, which are less surely assigned, HSE06 gave a value for 7, and was 0.54 eV off on average (8% of the insulator's calculated gap), mostly too low. That missed our marks, but beat predicting no change between like cases. Against 36 measured valence offsets at insulators, HSE06 was 0.73 eV off on average (36% of their size), mostly too low. That missed our marks, but beat predicting no change between like cases. HSE06's isotropic hyperfine couplings were a median of 22% from 9 measured ones. That missed our marks, but beat predicting no change between like cases. On SiO₂ on strained Si₀.₇₅Ge₀.₂₅(001): The disorder of so small a cell leaves a built-in field of about 0.5 V/nm in the film, in HSE06, which shifts its levels with depth. The alloy's order has two planes of pure Si and two of half Ge in turn, which a trend with depth will follow. The three planes beside interface 2 have no Ge."}, {"for": ["50%: a vacancy of O, with Si₀.₅Ge₀.₅"], "about": "Plane-wave PAW DFT, with waves that fade out about a cutoff of 510 eV and end at 561, the one k-point (¼, ¼, ¼) and 0.01 eV of Gaussian smearing. The meta-GGA r²SCAN and the screened hybrid HSE06 each relaxed all the atoms, at a fixed lattice. The learned potential PET-MAD proposed the forms. Each defect is in its lowest held charge, and a group such as OH is whole unless a note says otherwise. A layer's band edges are calculated apart, in the same functional on a k-mesh, and lined up by the potential at its inner atoms. They are the bulk material's, and lack a thin layer's confinement, though a monolayer's are those of the lone sheet. A crystal's have r²SCAN's shift from spin–orbit coupling, which nothing else has, and a glass's lie in the tails of its bands. Against 10 measured activation energies of H₂'s reaction with dangling bonds and of the H's loss, with zero-point terms, HSE06 was 0.35 eV off on average (16% of their size). That missed our marks, but beat predicting no change between like cases. The others' mean misses were: HISS 0.36 eV (17%), r²SCAN 0.39 eV (18%). At the Si and Ge of a channel, its barriers counted from H₂ in the gas were on average 0.33 eV too low (21%), and its energies to free an H atom 0.48 eV too high (18%). Some of the measured barriers count from H₂ dissolved in the oxide, which could move that first error by 0.1 eV (6%) either way. Those are all in Si, SiGe, SiC or SiO₂, and no other material's, passivant's or step's energy was checked. r²SCAN's anharmonic X–H stretches were on average 2.6% from 12 measured ones, some of them on free surfaces. That failed our check, as it did no better between like cases than predicting no change. Against 10 measured levels of dangling bonds at Si and SiC under SiO₂, HSE06 was 0.58 eV off on average (28% of the gap). That failed our check, as it did no better between like cases than predicting no change. On Si its +1/0 levels were on average 0.31 eV too low (28%), and its 0/−1 levels 0.13 eV too high (12%). On SiC those of a C adatom over a second-layer C, which may not be the measured centre, were 2.01 eV too high (62%). Against 46 measured levels of main-group defects in bulk crystals, placed in the middle of such stacks' channels, HSE06 gave a value for 43, and was 0.13 eV off on average (7% of the gap). That missed our marks, but beat predicting no change between like cases. Against 24 measured levels of transition metals placed likewise, HSE06 was 0.18 eV off on average (13% of the gap). That passed our check. Against 9 measured levels in insulators, which are less surely assigned, HSE06 gave a value for 7, and was 0.54 eV off on average (8% of the insulator's calculated gap), mostly too low. That missed our marks, but beat predicting no change between like cases. Against 36 measured valence offsets at insulators, HSE06 was 0.73 eV off on average (36% of their size), mostly too low. That missed our marks, but beat predicting no change between like cases. HSE06's isotropic hyperfine couplings were a median of 22% from 9 measured ones. That missed our marks, but beat predicting no change between like cases. For SiO₂ on strained Si₀.₅Ge₀.₅(001), the HSE06 barrier for electrons from Si₀.₅Ge₀.₅ into amorphous SiO₂, as a mean over its interfaces, is 0.70 eV (23%) under one laboratory's measurement. On SiO₂ on strained Si₀.₅Ge₀.₅(001): The disorder of so small a cell leaves a built-in field of about 0.5 V/nm in the film, in HSE06, which shifts its levels with depth."}], "members": [{"member": "0%: a vacancy of O, with Si", "note": "In HSE06 these two charges are never the lowest together. With the passivant: In HSE06 these atoms have left their sites in the clean stack, by up to 1.8 Å: in charge 0, Si98. The energies and levels of such a charge include that rearrangement.", "HSE06": -0.99, "HISS": -0.72, "TASK": -1.57, "r²SCAN": -1.26}, {"member": "25%: a vacancy of O, with Si₀.₇₅Ge₀.₂₅", "note": "In HSE06 these two charges are never the lowest together. With the passivant: In HSE06 these atoms have left their sites in the clean stack, by up to 1.7 Å: in charge +2, +1 and 0, Si98. The energies and levels of such a charge include that rearrangement.", "HSE06": -1.44, "HISS": -1.28, "TASK": -2.13, "r²SCAN": -1.68}, {"member": "50%: a vacancy of O, with Si₀.₅Ge₀.₅", "note": "In HSE06 these two charges are never the lowest together.", "HSE06": -1.5, "HISS": -1.49, "TASK": -1.69, "r²SCAN": -1.62}], "agreement": {"margin": 0.05, "HISS against HSE06": {"on_each_member's_sign": {"agree": 3, "disagree": 0}, "on_each_pair's_order": {"agree": 3, "disagree": 0}, "mean_difference": 0.147, "mean_absolute_difference_as_percent_of_the_mean_size": 11.2, "mean_absolute_difference_in_changes_between_members_as_percent_of_their_mean_size": 51.0}, "TASK against HSE06": {"on_each_member's_sign": {"agree": 3, "disagree": 0}, "on_each_pair's_order": {"agree": 2, "disagree": 1}, "mean_difference": -0.487, "mean_absolute_difference_as_percent_of_the_mean_size": 37.2, "mean_absolute_difference_in_changes_between_members_as_percent_of_their_mean_size": 98.0}, "r²SCAN against HSE06": {"on_each_member's_sign": {"agree": 3, "disagree": 0}, "on_each_pair's_order": {"agree": 2, "disagree": 1}, "mean_difference": -0.21, "mean_absolute_difference_as_percent_of_the_mean_size": 16.0, "mean_absolute_difference_in_changes_between_members_as_percent_of_their_mean_size": 29.4}}}]}